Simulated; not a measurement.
{"formula": "Na2ZnGeBr6", "space_group": "R3", "property": "refractive index and optical absorption", "method": {"name": "r²SCAN+rVV10 by independent particles, moved to HSE06's gap, without excitons, local fields, phonons or spin–orbit coupling", "program": "dft", "known_error": "In our tests on 54 crystals with direct gaps over 1.2 eV, it missed the refractive index measured below the gap by 3% on average, while Abbe numbers were about a quarter too high, and absorption near the edge was often only half the measured."}, "notes": ["The onsets rest on HSE06's gap, which is too narrow in such halides, and leave out excitons, which lower a real edge and so take back part of that error. In our tests on five, that gap lay from 1.5 eV under the measured edge of absorption to 0.3 above it.", "Coordinates of k are in the reciprocal axes of the conventional cell.", "The remaining notes are on the crystal's structure and ground state.", "The gap of a halide in r²SCAN+rVV10 is typically 25 to 35% too narrow, by our tests."], "structure": {"cell": {"a": 7.046, "c": 20.543}, "sites": [["Na", "3a", 0, 0, 0], ["Na", "3a", 0, 0, 0.4896], ["Zn", "3a", 0, 0, 0.2459], ["Ge", "3a", 0, 0, 0.7998], ["Br", "9b", -0.0003, 0.3397, 0.9121], ["Br", "9b", 0.0252, 0.6817, 0.4061]], "relaxed_in": "r²SCAN+rVV10", "starting_structure": "a calculated one from the Alexandria database"}, "values": {"refractive_index_at_long_wavelengths": 1.9, "electronic_permittivity": 3.6, "refractive_index_at_589_nm": 1.96, "refractive_index_at_589_nm_by_polarisation": {"across c": 1.99, "along c": 1.89}, "birefringence_at_long_wavelengths": 0.098, "birefringence_at_589_nm": 0.107, "abbe_number": 20, "onset_of_direct_absorption_at_1_per_μm_eV": 4.23, "onset_above_band_gap_eV": 0.1, "onset_of_direct_absorption_at_10_per_μm_eV": 4.48, "direct_absorption_at_589_nm_per_μm": 0, "efficiency_of_an_ideal_solar_cell_0.5_μm_thick_by_direct_absorption_percent": 0.0}, "ground_state": {"method": "r²SCAN+rVV10", "program": "dft", "energy_above_hull_meV_per_atom": 43, "magnetic_order": "none"}, "notes_on_the_results": {"notes": ["Every transition is moved up by 0.56 eV, which makes the least direct gap 4.21 eV, as in HSE06. The band gap in HSE06 is 4.13 eV, and without phonons nothing is absorbed between the two.", "The transition across r²SCAN+rVV10's least direct gap, at the zone-boundary point k = (0, 0, 1.5), is weak: its Kane energy 2|p|²/m is 0.98 eV, as a mean over polarisations (0.00 across c and 2.9 along c). The first transition at that point whose mean Kane energy is 1 eV or more lies 0.89 eV higher.", "Some polarisation reaches 1 per μm at 4.21 eV, and at 4.44 eV all of them do, a spread of 0.23 eV. By axis, it is first reached at 4.44 eV across c and 4.21 eV along c.", "Up to 11 eV, the mean ε₂, smoothed by 0.1 eV, has 6 peaks, of which the lowest in energy and the most prominent are 2.5 at 4.6 eV, 4.1 at 5.2 eV, 5.1 at 6.3 eV and 5.0 at 10.3 eV."]}, "run_times": {"this_property": ["HSE06 single point with band energies (10 atoms, 25 k-points, bands at 3 k-points): 16 s on 16 vCPUs (AMD EPYC).", "r²SCAN+rVV10 single point with independent-particle optics (10 atoms, 4×4×4 k-mesh, 96 bands, k·p interpolation between the k-points): 56 s on 4 vCPUs (Intel Xeon).", "r²SCAN+rVV10 single point with independent-particle optics (10 atoms, 4×4×4 k-mesh, 1 k-point for the optics, 26 empty bands): 67 s on 4 vCPUs (Intel Xeon).", "Together these used 12 vCPU-minutes."]}}